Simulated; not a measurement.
{"formula": "Nb3W2B6", "space_group": "Cmmm", "property": "Bader charges", "method": {"name": "r²SCAN, with Bader's analysis of the density", "program": "our DFT code", "known_error": "In our tests on over 100 crystals, our DFT code's and VASP's mean charges of an element differed by 0.01 e in the median, and by about 0.3 e at most, in perchlorates, where our DFT code's match a calculation with all the electrons."}, "notes": ["Sites are numbered by element in the order of the structure's list, and are given only where an element's atoms differ by 0.05 e or more.", "A Bader charge is not an oxidation state: in a salt it's usually smaller, and in an alloy it also counts how the atoms share the space.", "Our own script averages the atoms' charges, and gives any maximum of the density on a bond between two like atoms of a non-metal or metalloid to those atoms.", "Electrons between the atoms, as in an electride, count as an atom's unless the density has a maximum there.", "The values leave out spin–orbit coupling."], "structure": {"cell": {"a": 3.122, "b": 22.557, "c": 3.245}, "sites": [["Nb", "2a", 0, 0, 0], ["Nb", "4i", 0, 0.3838, 0], ["W", "4j", 0, 0.196, 0.5], ["B", "4i", 0, 0.2732, 0], ["B", "4j", 0, 0.0827, 0.5], ["B", "4j", 0, 0.4597, 0.5]], "relaxed_in": "r²SCAN", "starting_structure": "a calculated one, made by putting other elements into a structure from the Materials Project or the Crystallography Open Database and relaxing it with the learned potential PET-OMat"}, "values": {"mean_charges_e": {"Nb": 1.3, "W": 0.63, "B": -0.86}, "charges_of_unlike_sites_e": {"Nb1": 1.43, "Nb2": 1.24, "B1": -0.86, "B2": -0.93, "B3": -0.8}, "mean_basin_volumes_Å3": {"Nb": 11.7, "W": 13.9, "B": 8.6}}, "ground_state": {"method": "r²SCAN", "program": "our DFT code", "energy_above_hull_meV_per_atom": 4, "magnetic_order": "none"}, "run_times": {"this_property": ["Our DFT code, r²SCAN single point with Bader charges (11 atoms, 960 k-points): 15 s on 16 vCPUs (AMD EPYC)."]}}